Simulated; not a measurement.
{"formula": "Zr2VGe2", "space_group": "P4/mbm", "property": "orbital make-up of the electronic states", "method": {"name": "r²SCAN, with Löwdin's projections of the states", "program": "our DFT code", "known_error": "In our tests on 61 crystals, our DFT code and VASP agreed within 0.05 eV on a centre and 1 point on a share nine times in ten, but another choice of orbitals often changes a share by 10 to 60% of itself, and typically moves a centre by 0.1 eV, or by 0.3 for an early metal's d and 0.7 for a metal's p."}, "notes": ["Our DFT code projects the states on free atoms' orbitals, made orthogonal by Löwdin's method, and our own script averages over energy, so counts and shares are approximate.", "A shell's centre is the mean energy of the middle 80% of its filled states, over all its element's atoms, and its marks are the means around their 10% and 90% points. Its count includes its share of the bonds, so a formally empty shell has one too.", "Energies are from the Fermi level, and states are counted down to −17 eV. A shell may have gaps between its marks, so its centre is a mean and needn't be a level. Weight in a distant band can pull a mark far out, and the centre too.", "Densities of states are of both spins, and are converged to about 5%, except beside narrow peaks and in dips. Those at the Fermi level are averaged over about 0.1 eV, so beside a steep edge they take in its tail.", "The rest of the states lies in shells that aren't named, such as most elements' outer s, or in no orbital, as between the atoms. Most metals' empty p shells aren't projected on, so their neighbours' counts and shares take in part of that weight.", "The remaining notes are on the crystal's structure and ground state.", "r²SCAN can give a metal moments that are too large, or that the real one lacks, and can choose the wrong order."], "values": {"filled_shells": {"Zr 4d": {"electrons_per_atom": 3.2, "centre_eV": -2.38, "lower_mark_eV": -6.5, "upper_mark_eV": -0.6}, "V 3d": {"electrons_per_atom": 3.8, "centre_eV": -1.55, "lower_mark_eV": -3.4, "upper_mark_eV": -0.5}, "Ge 4s": {"electrons_per_atom": 1.3, "centre_eV": -9.45, "lower_mark_eV": -11.0, "upper_mark_eV": -6.6}, "Ge 4p": {"electrons_per_atom": 3.0, "centre_eV": -3.41, "lower_mark_eV": -5.9, "upper_mark_eV": -1.7}}, "states_at_the_fermi_level_per_eV_per_atom": 0.57, "mean_states_per_eV_per_atom_in_ranges_from_the_fermi_level": {"−1.5 to 0 eV": 0.64, "−0.3 to 0 eV": 0.5, "0 to 0.3 eV": 0.57, "0 to 1.5 eV": 0.72}, "shares_at_the_fermi_level_percent": {"Zr 4d": 49, "V 3d": 39, "Ge 4p": 6, "Ge 4s": 1, "the rest": 5}, "states_at_the_fermi_level_per_eV_per_atom_of_its_element": {"Zr 4d": 0.7, "V 3d": 1.1, "Ge 4s": 0.008, "Ge 4p": 0.087}}, "structure": {"cell": {"a": 6.82, "c": 3.858}, "sites": [["Zr", "4g", 0.1714, 0.6714, 0], ["V", "2b", 0, 0, 0.5], ["Ge", "4h", 0.3664, 0.8664, 0.5]], "relaxed_in": "r²SCAN", "starting_structure": "a calculated one from the Alexandria database"}, "ground_state": {"method": "r²SCAN", "program": "our DFT code", "energy_above_hull_meV_per_atom": 55, "magnetic_order": "antiferromagnetic"}, "notes_on_the_results": {"notes": ["Within 1.5 eV of the Fermi level the density of states, per eV and atom and averaged over about 0.1 eV, is highest (1.08) at the lower end of that range. Within 1.5 eV of the Fermi level it is lowest (0.22) at −0.45 eV."]}, "run_times": {"this_property": ["Our DFT code, r²SCAN single point with density of states (20 atoms, 6×6×6 k-mesh, 11×11×11 k-mesh for the density of states, spin-polarised): 1.7 min on 16 vCPUs (AMD EPYC)."]}}